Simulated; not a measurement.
{"formula": "Y2Cu2O5", "space_group": "Pnma", "property": "band gap and magnetic moments under pressure", "method": {"name": "r²SCAN, from cells of slightly less and more volume with the shape and atoms relaxed, at 0 K", "program": "dft", "known_error": "In our tests of r²SCAN on nine mostly stiff crystals without moments, the gap's dE/d ln V was on average 1.0 eV from the measured one and its dE/dP 7 meV per GPa, though a soft crystal's error per GPa can be many times that, and those tests say nothing of a magnet's slopes."}, "notes": ["The remaining notes are on the crystal's structure and ground state.", "A real form can lie above another if it is made at high pressure or temperature. DFT can also misrank two forms, as r²SCAN puts rutile above anatase, and hcp Co above bcc.", "r²SCAN can choose the wrong magnetic order, or give one to a crystal that really has none."], "caution": "Some of these results are doubtful; see the notes after them.", "values": {"gap_slope_with_pressure_meV_per_GPa": -3.8, "gap_slope_with_log_volume_eV": 0.43, "least_direct_gap_slope_with_log_volume_eV": 0.38, "log_moment_slope_with_log_volume": 0.3, "hydrostatic_bulk_modulus_GPa": 114}, "structure": {"cell": {"a": 6.199, "b": 11.182, "c": 7.133}, "sites": [["Y", "8d", 0.2483, 0.0223, 0.1201], ["Cu", "4c", 0.4095, 0.25, 0.8811], ["Cu", "4c", 0.4301, 0.25, 0.352], ["O", "4c", 0.2509, 0.25, 0.1175], ["O", "8d", 0.0684, 0.5874, 0.3568], ["O", "8d", 0.0982, 0.588, 0.8882]], "relaxed_in": "r²SCAN", "starting_structure": "a measured one from the Crystallography Open Database"}, "ground_state": {"method": "r²SCAN", "program": "dft", "energy_above_hull_meV_per_atom": 47, "band_gap_eV": 0.76, "magnetic_order": "antiferromagnetic"}, "notes_on_the_results": {"notes": ["With 2% less and more volume (steps of 0.02 in ln V), and the shape and atoms relaxed, in the same magnetic order, the pressure changes by +2.33 and −2.22 GPa, which is a bulk modulus of 114 GPa. Each 1% of volume changes a by 0.43%, b by 0.15% and c by 0.42%.", "The r²SCAN gap changes by −8 meV when squeezed and by +10 meV when stretched, so dE/d ln V is 0.43 eV and dE/dP is −3.8 meV per GPa.", "The least direct gap changes by −7 meV when squeezed and by +9 meV when stretched, so its dE/d ln V is 0.38 eV and its dE/dP is −3.4 meV per GPa.", "The integral of the spin density's size, which is 0.19 μB per atom, changes by −0.60% when squeezed and by +0.58% when stretched, so d ln m/d ln V is 0.30.", "A slope of under 1 eV in the volume is within the method's error, so even its sign is unsure.", "The remaining notes are on the crystal's structure and ground state.", "Another structure of this formula, a measured one (COD 1539599) in space group Pna2_1, lies 16 meV per atom below the crystal.", "Without a U, the gap in r²SCAN of a compound with moments on an open d shell can be several times too narrow."]}, "run_times": {"this_property": ["r²SCAN relaxation in a fixed cell, 7 runs (72 atoms, 40 k-points, spin-polarised): from 2.6 min (1 step) to 11 min (5 steps) on 16 vCPUs (AMD EPYC), summing to 52 min.", "r²SCAN single point with band energies, 3 runs (72 atoms, 40 k-points, bands at 44 k-points, spin-polarised): 4.5 to 7.5 min each on 16 vCPUs, summing to 18 min.", "Together these used 19 vCPU-hours."]}}